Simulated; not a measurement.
{"formula": "Pr3WO6(BO3)", "space_group": "P6_3", "property": "electronic permittivity and Born charges", "method": {"name": "HSE06 perturbation theory, with the ions held, on the structure from r²SCAN", "program": "our DFT code", "known_error": "In our tests of HSE06 on 19 crystals without moments, the electronic permittivity was typically 2% from the measured one, and at worst 35% too low, but no tested crystal had 4f in the core."}, "notes": ["The indices and the reflectance, at normal incidence, hold well below the gap and above the vibrations, and the polarisability is by Clausius and Mossotti's relation. A single permittivity is a mean over directions, and the single index and the reflectance follow from the mean electronic permittivity. The principal indices are listed lowest first, and the birefringence is their spread.", "Tensors have x along a and y in the plane of a and b, and a Born tensor is that of the atom at its site's listed position, with a row for each direction of the field. An element's sites are numbered in the structure's order.", "The structure's stability wasn't tested in HSE06.", "The values leave out spin–orbit coupling.", "The remaining notes are on the crystal's structure and ground state.", "Pr is calculated as trivalent, with its 4f electrons held in the core, so their moment and levels are left out. Its PAW file is pslibrary's, regenerated with an added f projector that was set by agreement with VASP.", "Pr's filled 4f level can really lie above the anions' bands, and narrow the gap greatly.", "The gap in r²SCAN is usually too narrow, unless a real 4f level lies inside it.", "The ground state's values with spin–orbit coupling are our DFT code's without it, plus the changes that VASP finds in r²SCAN, since our DFT code can't add it with our PAW files that hold 4f electrons in the core."], "values": {"electronic_permittivity": 3.92, "refractive_index": 1.98, "principal_refractive_indices": [1.974, 1.974, 1.99], "birefringence": 0.016, "reflectance_below_the_gap": 0.108, "electronic_polarisability_Å3_per_formula_unit": 21.9, "electronic_permittivity_tensor": [[3.9, 0, 0], [0, 3.9, 0], [0, 0, 3.96]], "born_charges_e": [{"site": "Pr", "mean": 4.09, "tensor": [[4.02, 0.38, -0.06], [0.4, 4.15, -0.02], [-0.17, 0.36, 4.08]]}, {"site": "W", "mean": 6.38, "tensor": [[5.88, 0.11, 0], [-0.11, 5.88, 0], [0, 0, 7.39]]}, {"site": "B", "mean": 2.17, "tensor": [[2.84, -0.07, 0], [0.07, 2.84, 0], [0, 0, 0.83]]}, {"site": "O1", "mean": -2.11, "tensor": [[-2.12, 0.21, -0.16], [0.05, -2.62, 0.29], [-0.19, 0.24, -1.57]]}, {"site": "O2", "mean": -2.38, "tensor": [[-2.65, -0.19, -0.57], [-0.14, -1.93, -0.37], [-0.68, -0.38, -2.58]]}, {"site": "O3", "mean": -2.45, "tensor": [[-3.12, 0.31, 0.95], [0.42, -1.54, -0.98], [0.88, -0.77, -2.67]]}]}, "structure": {"cell": {"a": 8.774, "c": 5.578}, "sites": [["Pr", "6c", 0.0842, 0.3592, 0], ["W", "2b", "1/3", "2/3", 0.459], ["B", "2a", 0, 0, 0.3431], ["O", "6c", 0.0449, 0.1741, 0.3508], ["O", "6c", 0.1402, 0.6213, 0.2352], ["O", "6c", 0.2013, 0.7285, 0.6604]], "relaxed_in": "r²SCAN", "starting_structure": "a calculated one from the Materials Project"}, "ground_state": {"method": "r²SCAN", "program": "our DFT code", "energy_above_hull_meV_per_atom": 0, "magnetic_order_without_4f_moments": "none"}, "run_times": {"this_property": ["Our DFT code, HSE06 single point (28 atoms, 12 k-points): 65 s on 16 vCPUs (Intel Xeon).", "Our DFT code, HSE06 DFPT permittivity and Born charges with their ground state (28 atoms, 12 k-points): 5.8 min on 16 vCPUs (AMD EPYC).", "Together these used 1.8 vCPU-hours."]}}